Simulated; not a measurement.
{"formula": "NaCaMn3Si5O14(OH)", "space_group": "P-1", "property": "refractive index and optical absorption", "method": {"name": "r²SCAN+U by independent particles, moved to HSE06's gap, without excitons, local fields, phonons or spin–orbit coupling", "program": "dft", "known_error": "We have no test on magnets, and in our tests on 54 other crystals with direct gaps over 1.2 eV, it missed the refractive index measured below the gap by 3% on average."}, "notes": ["In a magnet one shift for all transitions is crude, and those within an ion's own shell, which colour many such crystals, are missing.", "The onsets share the error of HSE06's gap. We have no test on such salts of divalent manganese, and in our tests on ten ionic halides without moments, to which it gave 4 to 6 eV, HSE06 was 1.1 to 2.6 eV narrower than the measured band gap.", "The remaining notes are on the crystal's structure and ground state.", "In our tests on oxides of divalent Mn or Ni, the gap in r²SCAN with a U was mostly too narrow, by up to 1.8 eV.", "r²SCAN+U can choose the wrong magnetic order, or give one to a crystal that really has none."], "values": {"refractive_index_at_long_wavelengths": 1.68, "electronic_permittivity": 2.82, "refractive_index_at_589_nm": 1.69, "refractive_index_at_589_nm_by_polarisation": {"at 27° from a": 1.69, "at 34° from c": 1.69, "at 56° from c": 1.71}, "birefringence_at_long_wavelengths": 0.018, "birefringence_at_589_nm": 0.019, "abbe_number": 62, "onset_of_direct_absorption_at_1_per_μm_eV": 5.75, "onset_above_band_gap_eV": 1.16, "onset_of_direct_absorption_at_10_per_μm_eV": 7.21, "direct_absorption_at_589_nm_per_μm": 0, "efficiency_of_an_ideal_solar_cell_0.5_μm_thick_by_direct_absorption_percent": 0.0}, "measured": ["Measured: refractive index 1.691 (marsturite, at 589 nm, middle principal value).", "Measured: refractive index 1.686 (marsturite, at 589 nm, least principal value)."], "structure": {"cell": {"a": 6.778, "b": 7.702, "c": 11.708, "alpha": 106.85, "beta": 92.27, "gamma": 94.14}, "sites": [["Na", "2i", 0.1278, 0.3237, 0.3518], ["Ca", "2i", 0.2182, 0.7724, 0.9739], ["Mn", "2i", 0.3266, 0.9623, 0.2657], ["Mn", "2i", 0.3783, 0.1961, 0.5608], ["Mn", "2i", 0.437, 0.405, 0.8503], ["H", "2i", 0.0372, 0.0886, 0.4228], ["Si", "2i", 0.0752, 0.5455, 0.171], ["Si", "2i", 0.1447, 0.7339, 0.4422], ["Si", "2i", 0.1923, 0.0048, 0.7768], ["Si", "2i", 0.2856, 0.1969, 0.0505], ["Si", "2i", 0.3771, 0.6571, 0.6465], ["O", "2i", 0.0194, 0.0095, 0.292], ["O", "2i", 0.0608, 0.1799, 0.5076], ["O", "2i", 0.0732, 0.5843, 0.3165], ["O", "2i", 0.1213, 0.3252, 0.1269], ["O", "2i", 0.1408, 0.4562, 0.8876], ["O", "2i", 0.1641, 0.0753, 0.9222], ["O", "2i", 0.2118, 0.6135, 0.5302], ["O", "2i", 0.2523, 0.6788, 0.1475], ["O", "2i", 0.2613, 0.7939, 0.7576], ["O", "2i", 0.3188, 0.8827, 0.4356], ["O", "2i", 0.3394, 0.0449, 0.1114], ["O", "2i", 0.3644, 0.1253, 0.7348], ["O", "2i", 0.4192, 0.4728, 0.6774], ["O", "2i", 0.4306, 0.2324, 0.3843], ["O", "2i", 0.4677, 0.3262, 0.0291]], "relaxed_in": "r²SCAN+U (U = 1.7 eV on Mn)", "starting_structure": "a calculated one from the Materials Project"}, "ground_state": {"method": "r²SCAN+U", "program": "dft", "energy_above_hull_meV_per_atom": 0, "magnetic_order": "antiferromagnetic"}, "notes_on_the_results": {"notes": ["Every transition is moved up by 0.99 eV, which makes the least direct gap 4.60 eV, as in HSE06. That is also its band gap.", "The transition across r²SCAN+U's least direct gap is forbidden or nearly so: its Kane energy 2|p|²/m is under 0.01 eV. The first transition at that point whose mean Kane energy is 1 eV or more lies 2.67 eV higher.", "Direct absorption that is under 1 per μm, but can still matter in a thick piece, begins at the least direct gap of 4.60 eV.", "Some polarisation reaches 1 per μm at 5.61 eV, and at 5.80 eV all of them do, a spread of 0.19 eV. The first polarisation lies at 53° from b and the last at 31° from c, 84° apart."]}, "run_times": {"this_property": ["HSE06 single point with band energies (104 atoms, 6 k-points, bands at 3 k-points, spin-polarised): 2.5 min on 32 vCPUs (AMD EPYC).", "r²SCAN+U single point with independent-particle optics (104 atoms, 45 k-points, 698 bands, k·p interpolation between the k-points, spin-polarised): 14 min on 16 vCPUs (AMD EPYC).", "r²SCAN+U single point with independent-particle optics (104 atoms, 45 k-points, 1 k-point for the optics, 243 empty bands, spin-polarised): 8.2 min on 32 vCPUs (AMD EPYC).", "Together these used 9.3 vCPU-hours."]}}